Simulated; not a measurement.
{"formula": "La6Mg22Al", "space_group": "Fm-3m", "property": "orbital make-up of the electronic states", "method": {"name": "r²SCAN, with Löwdin's projections of the states", "program": "our DFT code", "known_error": "In our tests on 61 crystals, our DFT code and VASP agreed within 0.05 eV on a centre and 1 point on a share nine times in ten, but another choice of orbitals often changes a share by 10 to 60% of itself, and typically moves a centre by 0.1 eV, or by 0.3 for an early metal's d and 0.7 for a metal's p."}, "notes": ["Our DFT code projects the states on free atoms' orbitals, made orthogonal by Löwdin's method, and our own script averages over energy, so counts and shares are approximate.", "A shell's centre is the mean energy of the middle 80% of its filled states, over all its element's atoms, and its marks are the means around their 10% and 90% points. Its count includes its share of the bonds, so a formally empty shell has one too.", "Energies are from the Fermi level, and states are counted down to −12 eV, or −17 for La 5d and Al 3p. A shell may have gaps between its marks, so its centre is a mean and needn't be a level. Weight in a distant band can pull a mark far out, and the centre too.", "Densities of states are of both spins, and are converged to about 5%, except beside narrow peaks and in dips. Those at the Fermi level are averaged over about 0.1 eV, so beside a steep edge they take in its tail.", "The d shell of La is wide enough to take in part of the neighbours' states, so its weight in the filled states and at the Fermi level can be too high.", "The f shell of La is empty in the free atom, so its count is mixed in from other states, and its weight in the filled states and at the Fermi level depends much on the projection."], "caution": "Some of these results are doubtful; see the notes after them.", "values": {"filled_shells": {"La 5d": {"electrons_per_atom": 2.8, "centre_eV": -1.08, "lower_mark_eV": -3.1, "upper_mark_eV": -0.1}, "La 4f": {"electrons_per_atom": 0.1, "centre_eV": -0.73, "lower_mark_eV": -2.2, "upper_mark_eV": -0.1}, "Al 3p": {"electrons_per_atom": 3.4, "centre_eV": -2.32, "lower_mark_eV": -4.1, "upper_mark_eV": -0.7}}, "states_at_the_fermi_level_per_eV_per_atom": 0.84, "mean_states_per_eV_per_atom_in_ranges_from_the_fermi_level": {"−1.5 to 0 eV": 0.62, "−0.3 to 0 eV": 0.68, "0 to 0.3 eV": 0.67, "0 to 1.5 eV": 0.75}, "shares_at_the_fermi_level_percent": {"La 5d": 50, "La 4f": 3, "Al 3p": 1, "the rest": 46}, "states_at_the_fermi_level_per_eV_per_atom_of_its_element": {"La 5d": 2.02, "La 4f": 0.13, "Al 3p": 0.29}}, "structure": {"cell": {"a": 14.513}, "sites": [["La", "24e", 0.3001, 0, 0], ["Mg", "24d", 0, 0.25, 0.25], ["Mg", "32f", 0.1193, 0.1193, 0.1193], ["Mg", "32f", 0.3275, 0.3275, 0.3275], ["Al", "4a", 0, 0, 0]], "relaxed_in": "r²SCAN", "starting_structure": "a calculated one from the Materials Project"}, "ground_state": {"method": "r²SCAN", "program": "our DFT code", "energy_above_hull_meV_per_atom": 49, "magnetic_order": "none"}, "notes_on_the_results": {"notes": ["Within 1.5 eV of the Fermi level the density of states, per eV and atom and averaged over about 0.1 eV, is highest (1.33) at the upper end of that range. Within 1.5 eV of the Fermi level it is lowest (0.37) at −1.45 eV.", "The rest of the states lies in shells that aren't named, such as most elements' outer s, or in no orbital, as between the atoms. At the Fermi level it is so large that the named shells are a poor description. Most metals' empty p shells aren't projected on, so their neighbours' counts and shares take in part of that weight."]}, "run_times": {"this_property": ["Our DFT code, r²SCAN single point with density of states (29 atoms, 5×5×5 k-mesh, 8×8×8 k-mesh for the density of states): 51 s on 16 vCPUs (AMD EPYC)."]}}